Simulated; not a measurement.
{"formula": "KHSO5·H2O", "space_group": "C2/c", "property": "Bader charges", "method": {"name": "r²SCAN+rVV10, with Bader's analysis of the density", "program": "our DFT code", "known_error": "In our tests on over 100 crystals, our DFT code's and VASP's mean charges of an element differed by 0.01 e in the median, and by about 0.3 e at most, in perchlorates, where our DFT code's match a calculation with all the electrons."}, "notes": ["Sites are numbered by element in the order of the structure's list, and are given only where an element's atoms differ by 0.05 e or more.", "A Bader charge is not an oxidation state: in a salt it's usually smaller, and in an alloy it also counts how the atoms share the space.", "Our own script averages the atoms' charges, and gives any maximum of the density on a bond between two like atoms of a non-metal or metalloid to those atoms.", "The remaining notes are on the crystal's structure and ground state.", "The gap in r²SCAN+rVV10 is typically 20 to 30% too narrow, by our tests."], "values": {"mean_charges_e": {"K": 0.9, "H": 0.64, "S": 3.97, "O": -1.13}, "charges_of_unlike_sites_e": {"O1": -1.24, "O2": -1.4, "O3": -0.63, "O4": -0.71, "O5": -1.41, "O6": -1.4}, "mean_basin_volumes_Å3": {"K": 18.5, "H": 1.7, "S": 3.8, "O": 15.9}}, "structure": {"cell": {"a": 18.001, "b": 7.646, "c": 7.313, "beta": 90.66}, "sites": [["K", "8f", 0.1802, 0.1194, 0.3776], ["H", "8f", 0.0382, 0.1806, 0.0525], ["H", "8f", 0.047, 0.3782, 0.3762], ["H", "8f", 0.0488, 0.3126, 0.5741], ["S", "8f", 0.1516, 0.3595, 0.8568], ["O", "8f", 0.0409, 0.2718, 0.4486], ["O", "8f", 0.0787, 0.4119, 0.7873], ["O", "8f", 0.0888, 0.1235, 0.0424], ["O", "8f", 0.1369, 0.275, 0.0597], ["O", "8f", 0.1856, 0.2237, 0.7477], ["O", "8f", 0.2002, 0.4983, 0.41]], "relaxed_in": "r²SCAN+rVV10", "starting_structure": "a calculated one from the Materials Project"}, "ground_state": {"method": "r²SCAN+rVV10", "program": "our DFT code", "energy_above_hull_meV_per_atom": 96, "magnetic_order": "none"}, "notes_on_the_results": {"notes": ["The basins leave out 2% of the cell, where the density is under 0.001 electrons per bohr³."]}, "run_times": {"this_property": ["Our DFT code, r²SCAN+rVV10 single point with Bader charges (44 atoms, 72 k-points): 23 s on 16 vCPUs (AMD EPYC)."]}}